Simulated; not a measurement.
{"film": "amorphous In–Ga–Zn oxide (In:Ga:Zn = 1:1:4)", "defect": "one added H", "method": "Plane-wave PAW DFT in VASP 6.6.1, with the potentials In_d, Ga_d_GW, Zn, O and H, at 450 eV, in a periodic amorphous cell of about 72 metal atoms, made self-consistent at the one k-point (¼, ¼, ¼). Each run begins with a rough one in PBEsol, which in a charged cell gives a BRMIX warning, as it starts from neutral atoms. Every run is a single point at a structure that r²SCAN relaxed in our DFT code, in a cell that a learned potential had quenched. A defect's structure is a minimum from a search about one site. It needn't be the lowest there, nor its charge the stable one. The cell has one defect for about 100 O, and a uniform background cancels any charge. Its O are matched to the perfect film's by the least movement, which also names any vacant site, and a distance from the defect is from the nearest of that site and its H. r²SCAN and LAK are meta-GGAs, and HSE06 is a screened hybrid. A quadrupole coupling, as NMR sees it, is C_Q = eQV_zz/h, where V_zz is the largest principal value in size of the electric field gradient at the nucleus, with the atoms at rest and no spin. η is that tensor's asymmetry, from 0 to 1, and near 1 the sign of C_Q means little. Q is 2.85783 for ²H, −25.58 for ¹⁷O, 772 for ¹¹⁵In, 107 for ⁷¹Ga and 122 for ⁶⁷Zn, in mb (Pyykkö, Mol. Phys. 116, 1328, 2018), the last good to 8%. The cores are frozen, so their polarisation is left out. The atoms described are any H, any hydroxyl's O, the nearest metal to any H on metal and, where electrons are trapped, the nearby metal or pair of metals whose spheres gain most s electrons in r²SCAN. Beside an H, those must also match the metals that hold the electrons in our DFT code. If that leaves no O or no metal, the most changed one is added, which is that within 4 Å whose 1s level the defect moves most, up or down. In, Ga and Zn count as bonded to O within 2.65, 2.35 and 2.5 Å, and to H within 2.45, 2.2 and 2.25, and H to O within 1.3.", "film's_making": "The film is modelled by 6 cubic, periodic and stoichiometric cells of 156 atoms, with no surface and no hydrogen of their own. A learned potential cooled each from a melt, at 10 K/ps from 1,900 to 700 K, at no pressure. 2 more of this film's cells were dropped for beginning to crystallise. r²SCAN relaxed the cells to zero pressure, though a cube keeps a shear stress of about 1 GPa, and aged them: it put a vacancy (neutral, and +2) or a proton at each O, or a hydride beside each metal atom, relaxed, undid that and relaxed again, and kept any form that was over 0.04 eV lower with no O–O or metal–metal bond. A wider search can still find lower ones. A sputtered or ALD film isn't made so, and its structure may differ.", "known_errors": "Against PySCF's r²SCAN with all electrons in 11 small molecules, the gradients at In, Ga and Zn were on average 10 to 12% too small with the usual potentials, and 2 to 4% with semicore ones, which free the next s and p shells. With either they were about 4% too small at O, and 3% too large at H. In four cells of amorphous InGaZnO₄, semicore potentials raised In's by 10%, Ga's by 9% and Zn's by 4%. No value here is corrected for that. In five defects' cells with the usual potentials, a cutoff of 600 eV or four k-points moved an element's in r²SCAN by under 1% on average. No larger cell was tried, and no second code has repeated a film.", "lab_check": "Against seven measured couplings of Zn, Ga and O in crystalline oxides and hydroxides, r²SCAN's median miss was 20%, which misses our bar of 15%, LAK's 20% and HSE06's 18%. r²SCAN's were 20 to 26% too small at three Ga, 43% at the one Zn, and up to 17% too large at three O. With semicore potentials, which we tried afterwards, its median miss was 18%. We found none at In or H, or in a film.", "series": "Quadrupole couplings: added H atoms in amorphous In–Ga–Zn oxide (In:Ga:Zn = 1:1:4)", "cell": {"name": "cell 2, site 110", "atoms_with_no_defect": "In12 Ga12 Zn48 O84", "side_Å": 12.43, "film's_density_g/cm³": 5.7}, "charge": "−1", "hydrogen_is": "a hydroxyl", "atoms_within_4_Å_of_the_defect_or_described_below,_by_their_numbers_in_this_cell,_xyz_in_Å": "H 156: 0.00 0.00 0.00; O 103: -0.82 -0.55 -0.21; O 120: 1.14 0.97 0.55; In 7: -2.31 0.90 0.03; Zn 66: 0.03 -2.60 0.52; Zn 40: 2.19 1.13 -1.01; Zn 56: 1.95 -0.34 1.83; Zn 68: -1.23 -1.56 -1.90; O 143: 0.45 -1.74 2.24; O 110: 0.40 -2.57 -1.50; O 84: -1.29 2.46 -1.25; Zn 70: 0.98 2.80 1.01; Zn 34: 2.21 -1.89 -1.34; O 76: 2.94 -1.25 0.33; O 113: -2.38 0.38 2.20; O 72: 2.44 -0.27 -2.43; O 87: -1.02 -0.32 -3.40; In 4: -0.91 -0.72 3.58; Zn 44: -1.55 1.71 -3.09; O 127: 1.68 2.16 -2.72; O 118: -1.72 -3.45 0.87; Zn 39: 0.42 3.47 -1.88; In 0: -4.76 0.26 -1.14", "about_this_form": ["A wider search in r²SCAN has since found a lower form at this site and charge.", "Its H is bonded as at charge +1, and metals nearby trap the two further electrons. Except in Ga-rich films with no In, such forms nearly always lie over their site's form at +1 in HSE06, even with the Fermi level at the conduction edge.", "The film doesn't go back once this defect is undone, so its changes include a lasting rearrangement."], "nuclei": [{"nucleus": "²H of atom 156", "is": "a hydroxyl's H", "neighbours_(and_how_many_O_each_metal_has)": "nearest O at 1.009 and 1.59 Å; its O has Zn at 2.02 Å (4 O), In at 2.10 Å (4 O), Zn at 2.34 Å (5 O)", "C_Q_MHz": {"r²SCAN": 0.174, "LAK": 0.171, "HSE06": 0.174}, "η": {"r²SCAN": 0.09, "LAK": 0.09, "HSE06": 0.09}}, {"nucleus": "¹⁷O of atom 103", "is": "a hydroxyl's O", "neighbours_(and_how_many_O_each_metal_has)": "Zn at 2.02 Å (4 O), In at 2.10 Å (4 O), Zn at 2.34 Å (5 O); H at 1.009 Å", "from_the_defect_Å": 1.01, "in_the_perfect_film": "Zn at 2.03 Å (4 O), Zn at 2.03 Å (4 O), In at 2.10 Å (5 O), In at 2.18 Å (6 O)", "moved_from_there_Å": 2.0, "in_the_perfect_film_in_r²SCAN": {"C_Q_MHz": -2.14, "η": 0.52}, "C_Q_MHz": {"r²SCAN": 4.69, "LAK": -4.68, "HSE06": 4.84}, "η": {"r²SCAN": 0.89, "LAK": 0.94, "HSE06": 0.85}}, {"nucleus": "¹¹⁵In of atom 0", "is": "a metal with a share of the trapped electrons", "neighbours": "O at 2.14, 2.15, 2.30 and 2.46 Å; nearest metal In at 2.79 Å", "from_the_defect_Å": 4.9, "in_the_perfect_film": "O at 2.18, 2.18, 2.18, 2.19, 2.37 and 2.38 Å; nearest metal Zn at 3.08 Å", "moved_from_there_Å": 0.77, "s_electrons_gained_in_r²SCAN": 0.17, "in_the_perfect_film_in_r²SCAN": {"C_Q_MHz": 235, "η": 0.25}, "C_Q_MHz": {"r²SCAN": 453, "LAK": 454, "HSE06": 474}, "η": {"r²SCAN": 0.72, "LAK": 0.77, "HSE06": 0.73}}, {"nucleus": "¹¹⁵In of atom 7", "is": "a metal with a share of the trapped electrons", "neighbours": "O at 2.10, 2.18, 2.23 and 2.26 Å; nearest metal In at 2.79 Å", "from_the_defect_Å": 2.48, "in_the_perfect_film": "O at 2.07, 2.10, 2.15, 2.21 and 2.21 Å; nearest metal Zn at 3.04 Å", "moved_from_there_Å": 1.04, "s_electrons_gained_in_r²SCAN": 0.09, "in_the_perfect_film_in_r²SCAN": {"C_Q_MHz": -222, "η": 0.46}, "C_Q_MHz": {"r²SCAN": 165, "LAK": 172, "HSE06": 174}, "η": {"r²SCAN": 0.65, "LAK": 0.6, "HSE06": 0.64}}], "other_atoms_within_4_Å": {"columns": "the atom (and its neighbours), its distance from the defect in Å, C_Q in MHz in the perfect film in r²SCAN, the same here in r²SCAN, LAK and HSE06, and η here in r²SCAN", "rows": ["O 120 (Zn3, was InZn3) 1.59 -2.38 2.84 2.70 2.93 0.51", "Zn 66 (5 O, was 4 O) 2.65 -20.2 17.2 17.7 17.8 0.95", "Zn 40 (4 O) 2.66 16.2 -22.4 -22.7 -23.4 0.96", "Zn 56 (5 O, was 4 O) 2.70 -21.5 -13.7 -14.1 -14.2 0.48", "Zn 68 (4 O) 2.76 24.6 16.5 17.0 16.9 0.12", "O 143 (InZn3) 2.87 -3.35 -3.45 -3.33 -3.67 0.18", "O 110 (Zn4) 3.01 2.67 -2.38 -2.31 -2.42 0.76", "O 84 (InZn3) 3.05 2.24 3.74 3.51 3.91 0.68", "Zn 70 (4 O) 3.13 -20.7 35.2 35.8 36.0 0.21", "Zn 34 (4 O) 3.20 10.0 14.8 15.1 15.3 0.43", "O 76 (Zn4, was Zn3) 3.21 4.28 2.43 2.29 2.53 0.55", "O 113 (In3Zn) 3.26 -2.47 -1.69 -1.55 -1.75 0.57", "O 72 (InZn3) 3.45 -2.56 -2.65 -2.59 -2.75 0.80", "O 87 (InZn3) 3.57 2.13 -1.21 1.26 1.25 1.00", "In 4 (6 O) 3.76 58 106 105 112 0.64", "Zn 44 (4 O) 3.86 20.0 19.8 20.4 20.3 0.37", "O 127 (InGaZn2) 3.86 -3.37 -3.55 -3.45 -3.61 0.54", "O 118 (GaZn3) 3.95 -1.75 1.35 1.24 1.39 0.57", "Zn 39 (4 O) 3.97 -19.5 -22.9 -23.1 -24.0 0.59"]}, "run_times": ["r²SCAN ground state, with core levels and field gradients, in VASP, 2 runs (156 to 157 atoms): 633 to 761 s each on 16 vCPUs (AMD EPYC).", "LAK ground state, with core levels and field gradients, in VASP (157 atoms): 606 s on 16 vCPUs (AMD EPYC).", "HSE06 ground state, with core levels and field gradients, in VASP (157 atoms): 2,949 s on 16 vCPUs (Intel Xeon)."]}